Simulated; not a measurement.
{"formula": "CuCd2GaSe4", "space_group": "I-42m", "property": "spin–orbit splittings at the band edges", "method": {"name": "r²SCAN with spin–orbit coupling", "program": "dft", "known_error": "In our tests on 11 semiconductors with no atom heavier than tellurium, r²SCAN's split-off energies were typically 5% under the measured ones (in Carrier and Wei, arXiv:cond-mat/0403409), while its gaps are usually too narrow, and its spin splittings have had only one test against measurement (Sakano et al., arXiv:1205.3005)."}, "notes": ["The bands, and so the gap, were made self-consistent with spin–orbit coupling, with no atom moved.", "Coordinates of k are in the reciprocal axes of the conventional cell.", "The remaining notes are on the crystal's structure and ground state.", "r²SCAN+rVV10 puts Cu's and Ag's filled d levels too high, so such a compound's gap is typically 0.6 to 1.1 eV too narrow, and can close."], "caution": "Some of these results are doubtful; see the notes after them.", "structure": {"cell": {"a": 5.804, "c": 11.775}, "sites": [["Cu", "2a", 0, 0, 0], ["Cd", "4d", 0, 0.5, 0.25], ["Ga", "2b", 0, 0, 0.5], ["Se", "8i", 0.2499, 0.2499, 0.3895]], "relaxed_in": "r²SCAN+rVV10", "starting_structure": "a calculated one from the Materials Project"}, "values": {"r²SCAN_gap_without_the_coupling_eV": 0.59, "r²SCAN_gap_with_the_coupling_eV": 0.56, "valence_top_at": "near k = (0.02, 0, 0)", "conduction_bottom_at": "Γ", "valence_split_off_energy_eV": 0.15, "valence_spin_splitting_meV": 10, "valence_spin_splitting_coefficient_α_eV_Å": 0.2, "conduction_spin_splitting_meV": 0, "conduction_spin_splitting_coefficient_α_eV_Å": 0.07}, "ground_state": {"method": "r²SCAN+rVV10", "program": "dft", "energy_above_hull_meV_per_atom": 21, "magnetic_order": "none"}, "notes_on_the_results": {"notes": ["r²SCAN's gap with the coupling, 0.56 eV, is well under HSE06's with spin–orbit coupling, 1.34, which can make the spin splittings many times too large.", "Without the coupling, the valence edge at Γ has three levels within 74 meV. With it, the second pair of levels there lies 48 meV lower than the first, and the third 183 meV lower. That fits one threefold level which the crystal field has split, with a split-off energy of 149 meV, though the levels' orbitals weren't examined.", "Without the coupling, the conduction edge isn't a threefold level that lies clear of the other bands, so it gets no split-off energy.", "Spins at the valence edge: the band's two branches lie 9.9 meV apart. The edge lies 0.023 Å⁻¹ from Γ, where time reversal makes them meet, and 2.2 meV higher than the band there. Near Γ they part by 2αk, with a linear coefficient α of 0.20 eV Å across [0 0 1] and next to nothing along it. The spins turn the opposite way to k as k goes round the point, in Dresselhaus's pattern. Their component along any one axis makes up at most 50% of their squared length, with each direction of k weighted by its splitting squared.", "Spins at the conduction edge: the band's two branches lie within 1 meV of each other. Near Γ they part by 2αk, with a linear coefficient α of 0.07 eV Å across [0 0 1] and next to nothing along it. The spins turn the opposite way to k as k goes round the point, in Dresselhaus's pattern. Their component along any one axis makes up at most 50% of their squared length, with each direction of k weighted by its splitting squared."]}, "run_times": {"this_property": ["r²SCAN single point, 2 runs (8 atoms): 9 s (75 k-points) and 9 s (200 k-points) on 4 vCPUs (AMD EPYC).", "r²SCAN single point with band energies, 2 runs (8 atoms, 147 k-points): 8 s (bands at 3 k-points) and 19 s (bands at 70 k-points) on 4 vCPUs (AMD EPYC).", "r²SCAN+SOC single point with band energies (8 atoms, 75 k-points, with a search for the band edges): 65 s on 16 vCPUs (AMD EPYC).", "Together these used 20 vCPU-minutes."]}}